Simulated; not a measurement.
{"material": "amorphous BaTiO₃ on GaN", "family": "amorphous insulators on GaN and silicon carbide", "design": {"channel": "GaN", "host": "Ti", "guest": "Ba", "share": 0.5, "nitrogen": 0}, "what": "one cell of amorphous BaTiO₃", "formula": "Ba20Ti20O60", "method": "Quenched from the melt with the learned potential PET-MAD, which also gave the vibrations, and relaxed with its cell in r²SCAN (our DFT code). The gap with vibrations is from one snapshot, so its difference from the gap at rest is noisy. A gap is at Γ. It passes over one filled level for every 20 anions, and up to as many empty ones that are spread over fewer than ten atoms. The optical permittivity is from r²SCAN in VASP.", "check_against_measurements": {"summary": "Barriers for holes were compared with 18 photoemission values from three groups, mostly of simple oxides on GaN. A change of insulator within one group's values was 0.63 eV off, against 1.03 eV for predicting no change, but among the metal oxides alone it was hardly better than predicting no change. Barriers for electrons failed the same check (1.6 eV off, no better than no change), and oxynitrides, the interface's own dipole and the other properties are unchecked.", "properties": {"barrier for holes": {"bar": "missed, with an error in a change of 0.63 eV, where 0.5 was allowed and predicting no change gives 1.03", "least_change_taken_as_resolved": "0.65 eV"}}, "failed": {"barrier for electrons": "an error in a change of 1.63 eV, against a bar of 0.50 and 1.60 for predicting no change"}}, "known_limit": "Against 12 measured cases on GaN and SiC, ten of this method's conduction edges were within about 0.8 eV, as often high as low. MgO's was about 3 eV too low, and that of an oxide of Al and Ti 1.5 eV too high. So a change in the barrier for electrons between insulators was no better than predicting none.", "caveats": ["By our own rule, a cell is partly crystallised if its cations' strongest Bragg peak is over half a perfect crystal's. Glassy ones have 0.15 to 0.4 of it, and some lie between.", "The hybrid's gaps of these glasses can miss those of real films by about 2 eV either way. Silica's is 9.9 eV against a measured 8.9 (Afanas'ev and Stesmans, 2000), and MgO's barriers on GaN are 2.3 eV for holes and 0.1 for electrons, against a measured 1.2 and 2.8 (Supardan and colleagues, 2019)."], "quench_ps": 13.8, "partly_crystallised": false, "density_g_cm3": 4.256, "optical_permittivity_zz": 3.411, "gap_ev": {"r2scan": 3.759, "hse06": 5.0, "dielectric_dependent_pbe0": 6.189, "dielectric_dependent_pbe0_with_vibrations": 6.001}, "cations": {"Ba": {"anions_around": 6.55, "median_bond_angstrom": 2.777}, "Ti": {"anions_around": 4.45, "median_bond_angstrom": 1.848}}, "largest_force_left_ev_angstrom": 0.047, "structure_from_learned_potential": {"lattice_angstrom": [[12.214, 0.0, 0.0], [0.0, 12.214, 0.0], [0.0, 0.0, 12.214]], "sites_fractional": [["O", 0.1902, 0.3155, 0.6561], ["Ba", 0.5685, 0.2688, 0.75], ["Ba", 0.3274, 0.0153, 0.1949], ["O", 0.9127, 0.8846, 0.8743], ["Ba", 0.4397, 0.5374, 0.9169], ["O", 0.9589, 0.9042, 0.6269], ["Ti", 0.6192, 0.9763, 0.6901], ["Ba", 0.6286, 0.7328, 0.8257], ["O", 0.7445, 0.8926, 0.7092], ["Ti", 0.529, 0.7986, 0.0784], ["Ti", 0.2004, 0.8952, 0.4241], ["O", 0.3132, 0.2173, 0.2896], ["O", 0.8424, 0.6293, 0.1216], ["O", 0.2461, 0.1417, 0.8507], ["O", 0.4821, 0.8741, 0.193], ["Ba", 0.7514, 0.2113, 0.2249], ["O", 0.2972, 0.7051, 0.2455], ["O", 0.7016, 0.6095, 0.5022], ["Ba", 0.4818, 0.1199, 0.4473], ["O", 0.4437, 0.7432, 0.9763], ["O", 0.9862, 0.466, 0.7818], ["Ba", 0.1709, 0.5342, 0.7072], ["O", 0.1905, 0.2221, 0.0671], ["O", 0.7846, 0.1466, 0.4283], ["O", 0.6281, 0.8838, 0.9988], ["O", 0.03, 0.4533, 0.0088], ["O", 0.6568, 0.1166, 0.6274], ["O", 0.3401, 0.9366, 0.4142], ["O", 0.0343, 0.2439, 0.8827], ["Ti", 0.695, 0.4081, 0.974], ["Ti", 0.8861, 0.8244, 0.7463], ["Ti", 0.2516, 0.329, 0.362], ["O", 0.355, 0.3547, 0.4723], ["O", 0.2235, 0.4588, 0.285], ["O", 0.5784, 0.9303, 0.5529], ["O", 0.5061, 0.913, 0.7629], ["Ti", 0.1763, 0.7642, 0.1629], ["O", 0.6195, 0.6954, 0.1424], ["Ba", 0.3953, 0.8248, 0.605], ["Ti", 0.7815, 0.6332, 0.3852], ["O", 0.2345, 0.853, 0.0692], ["O", 0.9152, 0.5824, 0.4104], ["O", 0.1171, 0.0803, 0.2412], ["Ti", 0.4735, 0.559, 0.6567], ["Ba", 0.1115, 0.1223, 0.682], ["O", 0.1861, 0.7816, 0.5252], ["Ti", 0.7685, 0.1993, 0.5666], ["Ti", 0.7138, 0.571, 0.1372], ["Ba", 0.792, 0.8455, 0.1499], ["O", 0.447, 0.5262, 0.2615], ["Ti", 0.3286, 0.3172, 0.6164], ["Ti", 0.0641, 0.1724, 0.138], ["O", 0.6426, 0.0768, 0.8415], ["Ba", 0.8093, 0.5133, 0.6502], ["O", 0.6023, 0.5343, 0.7248], ["O", 0.6667, 0.5532, 0.9766], ["Ti", 0.6032, 0.0371, 0.9806], ["Ti", 0.0285, 0.9524, 0.1994], ["O", 0.5634, 0.2493, 0.2991], ["O", 0.4039, 0.1938, 0.633], ["O", 0.1879, 0.6066, 0.903], ["O", 0.4688, 0.0783, 0.0257], ["Ti", 0.18, 0.509, 0.0042], ["Ba", 0.4468, 0.2925, 0.1369], ["O", 0.018, 0.8178, 0.1294], ["O", 0.125, 0.9935, 0.4987], ["Ba", 1.0, 0.147, 0.414], ["O", 0.4095, 0.6604, 0.7398], ["Ba", 0.5193, 0.7261, 0.3463], ["Ba", 0.7964, 0.9241, 0.4815], ["Ti", 0.1859, 0.2499, 0.9198], ["Ba", 0.3258, 0.9344, 0.8886], ["Ba", 0.8596, 0.0903, 0.8906], ["Ba", 0.571, 0.4298, 0.4155], ["O", 0.8293, 0.6926, 0.7791], ["O", 0.7081, 0.3341, 0.5784], ["O", 0.3964, 0.4293, 0.6946], ["O", 0.0413, 0.7384, 0.7268], ["Ba", 0.0067, 0.4786, 0.2545], ["O", 0.7168, 0.087, 0.0592], ["O", 0.9732, 0.2625, 0.2052], ["Ti", 0.0989, 0.8427, 0.6393], ["O", 0.8992, 0.1771, 0.6307], ["O", 0.7048, 0.5419, 0.2864], ["O", 0.1196, 0.3066, 0.4104], ["O", 0.1975, 0.9163, 0.7177], ["Ba", 0.9846, 0.6885, 0.9509], ["O", 0.565, 0.3476, 0.9503], ["O", 0.9896, 0.0547, 0.0799], ["O", 0.1482, 0.8722, 0.2808], ["O", 0.2312, 0.3919, 0.904], ["Ti", 0.9645, 0.3812, 0.8928], ["O", 0.752, 0.7769, 0.3443], ["O", 0.7265, 0.4069, 0.1171], ["Ti", 0.3143, 0.5569, 0.2168], ["O", 0.8145, 0.3505, 0.8937], ["O", 0.9158, 0.9673, 0.286], ["O", 0.318, 0.4923, 0.0775], ["O", 0.1418, 0.6156, 0.1216], ["O", 0.4617, 0.6156, 0.5224]]}, "structure_after_r2scan": {"lattice_angstrom": [[11.978, 0.418, 0.028], [0.418, 11.806, -0.074], [0.028, -0.074, 12.884]], "sites_fractional": [["O", 0.1804, 0.3526, 0.647], ["Ba", 0.5291, 0.2575, 0.7418], ["Ba", 0.3145, 0.0178, 0.1803], ["O", 0.9199, 0.8897, 0.8579], ["Ba", 0.4334, 0.5493, 0.9105], ["O", 0.9543, 0.9221, 0.6273], ["Ti", 0.6272, 0.9759, 0.7072], ["Ba", 0.647, 0.7293, 0.8346], ["O", 0.7445, 0.8686, 0.6989], ["Ti", 0.5362, 0.8022, 0.0807], ["Ti", 0.1957, 0.8959, 0.4149], ["O", 0.3373, 0.2139, 0.2729], ["O", 0.8348, 0.6111, 0.103], ["O", 0.2621, 0.1272, 0.8553], ["O", 0.4786, 0.8746, 0.1907], ["Ba", 0.7699, 0.1863, 0.2273], ["O", 0.2871, 0.6967, 0.2394], ["O", 0.7766, 0.5492, 0.4975], ["Ba", 0.4784, 0.1209, 0.4302], ["O", 0.4559, 0.7563, 0.9739], ["O", 0.9913, 0.4724, 0.8029], ["Ba", 0.1752, 0.5544, 0.7142], ["O", 0.183, 0.1977, 0.0712], ["O", 0.7914, 0.1439, 0.4579], ["O", 0.6481, 0.884, 0.0222], ["O", 0.0364, 0.4404, 0.0159], ["O", 0.728, 0.1078, 0.6867], ["O", 0.3391, 0.9269, 0.4035], ["O", 0.0458, 0.2355, 0.8763], ["Ti", 0.6869, 0.3941, 0.9698], ["Ti", 0.9006, 0.8194, 0.7386], ["Ti", 0.2816, 0.3278, 0.3525], ["O", 0.3906, 0.354, 0.4462], ["O", 0.2074, 0.4505, 0.2814], ["O", 0.5774, 0.9865, 0.5752], ["O", 0.5145, 0.894, 0.7596], ["Ti", 0.164, 0.7642, 0.1604], ["O", 0.6066, 0.6804, 0.1487], ["Ba", 0.4031, 0.8427, 0.5987], ["Ti", 0.7764, 0.6337, 0.3852], ["O", 0.2214, 0.8475, 0.068], ["O", 0.9068, 0.6721, 0.3375], ["O", 0.1059, 0.0867, 0.2539], ["Ti", 0.4689, 0.5636, 0.6528], ["Ba", 0.1341, 0.1494, 0.6816], ["O", 0.1899, 0.7843, 0.5129], ["Ti", 0.7759, 0.2053, 0.5881], ["Ti", 0.7075, 0.5535, 0.1331], ["Ba", 0.7879, 0.8134, 0.1982], ["O", 0.4346, 0.5025, 0.2643], ["Ti", 0.3063, 0.3241, 0.575], ["Ti", 0.0569, 0.1832, 0.1547], ["O", 0.6199, 0.0607, 0.8484], ["Ba", 0.8069, 0.4809, 0.6773], ["O", 0.589, 0.5407, 0.738], ["O", 0.6599, 0.5452, 0.9765], ["Ti", 0.5977, 0.0381, 0.9872], ["Ti", 0.0102, 0.9619, 0.2099], ["O", 0.586, 0.2354, 0.3009], ["O", 0.3654, 0.1906, 0.6136], ["O", 0.1908, 0.6012, 0.912], ["O", 0.4584, 0.0702, 0.0307], ["Ti", 0.1849, 0.4975, 0.0054], ["Ba", 0.4816, 0.2873, 0.1342], ["O", 0.0018, 0.8268, 0.1361], ["O", 0.117, 0.9973, 0.495], ["Ba", 0.0066, 0.1842, 0.4274], ["O", 0.376, 0.6606, 0.7275], ["Ba", 0.4821, 0.7203, 0.3357], ["Ba", 0.7908, 0.9256, 0.4923], ["Ti", 0.1925, 0.2313, 0.9316], ["Ba", 0.3198, 0.9068, 0.8786], ["Ba", 0.8422, 0.1005, 0.874], ["Ba", 0.5948, 0.417, 0.4166], ["O", 0.8526, 0.6848, 0.783], ["O", 0.6686, 0.3218, 0.5953], ["O", 0.3938, 0.429, 0.6511], ["O", 0.0533, 0.7479, 0.7042], ["Ba", 0.9914, 0.5055, 0.2289], ["O", 0.6917, 0.1296, 0.0463], ["O", 0.9739, 0.2851, 0.231], ["Ti", 0.1024, 0.8611, 0.6214], ["O", 0.9117, 0.2512, 0.6192], ["O", 0.7235, 0.5371, 0.279], ["O", 0.197, 0.2749, 0.4532], ["O", 0.2036, 0.9261, 0.6989], ["Ba", 0.9766, 0.6939, 0.9538], ["O", 0.5578, 0.3455, 0.93], ["O", 0.967, 0.0771, 0.1058], ["O", 0.1366, 0.8724, 0.2791], ["O", 0.2431, 0.3721, 0.9169], ["Ti", 0.9712, 0.3785, 0.8996], ["O", 0.6909, 0.7693, 0.3797], ["O", 0.701, 0.3891, 0.1115], ["Ti", 0.3033, 0.5423, 0.2124], ["O", 0.8199, 0.3457, 0.8969], ["O", 0.8921, 0.9766, 0.2901], ["O", 0.324, 0.4829, 0.0775], ["O", 0.1361, 0.613, 0.1169], ["O", 0.4899, 0.631, 0.5309]]}, "run_times": ["r²SCAN and HSE06 on the channel's crystal in our DFT code (4 atoms): 11 s on 16 vCPUs (Intel Xeon).", "melt, quench and vibrations of the glass with PET-MAD, 6 runs (100 atoms): 1,839 to 3,179 s each on 4 vCPUs (AMD EPYC).", "r²SCAN relaxation of the glass in our DFT code, 6 runs (100 atoms): 161 to 1,033 s each on 16 vCPUs (AMD EPYC, Intel Xeon).", "levels of the glass in our DFT code, once with HSE06 and twice with dielectric-dependent PBE0, 6 runs (100 atoms): 462 to 707 s each on 16 vCPUs (AMD EPYC, Intel Xeon).", "melt and quench of the insulator on the channel with PET-MAD, 10 runs (277 atoms): 1,230 to 12,108 s each on 16 vCPUs (AMD EPYC, Intel Xeon).", "r²SCAN relaxation of the stack in our DFT code, 10 runs (367 atoms): 346 to 1,459 s each on 16 vCPUs (AMD EPYC, Intel Xeon)."]}